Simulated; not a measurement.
{"formula": "Ni0.5Fe0.5Ta2O6", "space_group": "P4_2/mnm", "property": "random alloy", "of": {"alloy": "Ni1-xFexTa2O6", "x": 0.5}, "method": {"name": "r²SCAN+U (U = 2.5 eV on Fe and 2.4 eV on Ni) on a special quasirandom cell of 108 atoms, at 0 K and without the entropy of mixing; the gap is HSE06's without spin–orbit coupling, from that cell's highest filled level to its lowest empty one", "program": "The DFT code, and icet 4.0 for the arrangement", "known_error": "In our tests on 44 magnetic insulators of 3d metals, HSE06 missed the measured gap, mostly an edge of absorption, by 0.7 eV on average, and was usually too wide."}, "notes": ["The gap is that of one small arrangement, whose outermost levels may lie on a few atoms, so it can differ in a larger cell.", "In our tests two codes' mixing energies differed by up to 1.3 meV per atom, which here would be 0.05 eV in the interaction parameter.", "r²SCAN+U can choose the wrong magnetic order for an end member, or give one to a crystal that really has none.", "The cell has only 12 shared sites, so it is a rough stand-in for a random alloy.", "The distances are means over each shared site's 6 nearest atoms.", "The formation energy is relative to Fe's fitted energy, Ni's fitted energy, bcc Ta and O₂'s fitted energy."], "values": {"band_gap_eV": 2.58, "mixing_energy_meV_per_atom": 0.6, "interaction_parameter_eV_per_shared_site": 0.022, "formation_energy_eV_per_atom": -2.831, "net_spin_moment_μB_per_atom": 0.0, "mean_sizes_of_spin_moments_in_atomic_spheres_μB": {"Fe": 3.48, "Ni": 1.72}, "density_g_per_cm3": 8.28, "volume_Å3_per_atom": 11.48, "volume_above_vegards_law_percent": 0.0, "mean_nearest_neighbour_distances_Å": {"Ni–O": 2.09, "Fe–O": 2.14}}, "structure": {"cell": {"a": 4.75, "c": 9.157}, "sites": [[{"Ni": 0.5, "Fe": 0.5}, "2a", 0, 0, 0], ["Ta", "4e", 0, 0, 0.3311], ["O", "4f", 0.3107, 0.3107, 0], ["O", "8j", 0.2951, 0.2951, 0.3228]], "relaxed_in": "r²SCAN+U", "starting_structure": "one between the relaxed NiTa2O6 and FeTa2O6, both begun in the structure of NiTa2O6, which is a measured one from the Crystallography Open Database"}, "ground_state": {"method": "r²SCAN+U", "program": "dft", "energy_above_hull_meV_per_atom": 1}, "notes_on_the_results": {"notes": ["The cell's spins were started in the antiferromagnetic order that was found for FeTa2O6, with its ions' orbitals filled as in the end members. No other start was tried, so a lower state may exist, and a real alloy's spins may be disordered. The mixing energy is taken from each end member's own lowest state, which for NiTa2O6 is antiferromagnetic.", "The structure is the supercell's average, in NiTa2O6's symmetry, and the atoms lie up to 0.05 Å from its sites. A learned potential took the relaxation's first steps, and DFT finished it.", "Another structure of this formula, one built by analogy with a form of CoFeTa₄O₁₂, in space group Cmmm, lies 1 meV per atom above the crystal, which counts as a tie, and has nearly the same volume."]}, "run_times": {"this_property": ["r²SCAN+U single point, 9 runs: from 7 s (18 atoms, 75 k-points, light settings) to 1.9 min (18 atoms, 192 k-points, spin-polarised) on 4 vCPUs, summing to 4.7 min.", "r²SCAN+U single point (36 atoms, 32 k-points, spin-polarised, light settings): 9 s on 16 vCPUs (AMD EPYC).", "r²SCAN+U single point (36 atoms, 96 k-points, spin-polarised): 4 s on one H100 GPU.", "r²SCAN+U relaxation (18 atoms, 75 k-points, spin-polarised, 5 steps): 24 s on 4 vCPUs (Intel Xeon Platinum 8259CL).", "r²SCAN+U single point with band energies, 2 runs (36 atoms, 96 k-points, spin-polarised): 5 s (bands at 15 k-points) and 6 s (bands at 54 k-points) on one H100 GPU.", "r²SCAN+U single point with band energies (36 atoms, 24 k-points, bands at 13 k-points, spin-polarised): 29 s on 16 vCPUs (AMD EPYC).", "r²SCAN+U+SOC single point with band energies (36 atoms, 24 k-points, bands at 13 k-points): 19 s on one H100 GPU.", "The learned potential PET-OMat, first guess at the structure, which DFT may not use (18 atoms): 10 s on 4 vCPUs (AMD EPYC).", "r²SCAN+U single point, 11 runs: from 7 s (18 atoms, 75 k-points, light settings) to 32 s (36 atoms, 32 k-points, spin-polarised, light settings) on 4 vCPUs (AMD EPYC), summing to 3.1 min.", "r²SCAN+U single point, 5 runs (spin-polarised): from 14 s (36 atoms, 32 k-points, light settings) to 8.8 min (108 atoms, 45 k-points) on 16 vCPUs (AMD EPYC), summing to 10 min.", "r²SCAN+U search for the lowest filling of the orbitals, 2 runs (spin-polarised, light settings): 34 s (36 atoms, 12 k-points) and 40 s (18 atoms, 18 k-points) on 4 vCPUs (AMD EPYC).", "r²SCAN+U relaxation, 2 runs (spin-polarised): 14 s (18 atoms, 75 k-points, 6 steps) and 4.9 min (108 atoms, 12 k-points, 5 steps) on 16 vCPUs (AMD EPYC).", "r²SCAN+U single point with band energies, 5 runs (spin-polarised): from 59 s (36 atoms, 96 k-points, bands at 29 k-points) to 20 min (108 atoms, 45 k-points, bands at 67 k-points) on 16 vCPUs (AMD EPYC), summing to 51 min.", "The learned potential PET-OMat, relaxations of the shaken end members, with the choice of their supercell (108 atoms): 78 s on 4 vCPUs (AMD EPYC).", "icet and the learned potential PET-OMat, search for a special quasirandom structure, and its relaxation to start DFT from (108 atoms): 47 s on 4 vCPUs (AMD EPYC).", "HSE06 single point with band energies (108 atoms, 8 k-points, bands at 3 k-points, spin-polarised): 10 min on 32 vCPUs (AMD EPYC).", "Together these used 24 vCPU-hours and 34 s of an H100.", "Of these, the runs added for a random alloy's supercell (methods run: r²SCAN+U, a learned potential, HSE06) used 24 vCPU-hours and 15 s of an H100.", "A calculation may also rest on runs that weren't added for it.", "Its runs, timed or not, include those on its pure end members."]}}